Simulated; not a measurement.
{"formula": "C20H20AgF6N4Sb", "space_group": "I-4", "property": "orbital make-up of the electronic states", "method": {"name": "r²SCAN+rVV10, with Löwdin's projections of the states", "program": "our DFT code", "known_error": "In our tests on 61 crystals, our DFT code and VASP agreed within 0.05 eV on a centre and 1 point on a share nine times in ten, but another choice of orbitals often changes a share by 10 to 60% of itself, and typically moves a centre by 0.1 eV, or by 0.3 for an early metal's d and 0.7 for a metal's p."}, "notes": ["Our DFT code projects the states on free atoms' orbitals, made orthogonal by Löwdin's method, and our own script averages over energy, so counts and shares are approximate.", "A shell's centre is the mean energy of the middle 80% of its filled states, over all its element's atoms, and its marks are the means around their 10% and 90% points. Its count includes its share of the bonds, so a formally empty shell has one too.", "Energies are from the valence-band top, and states are counted down to −12 eV, or −17 for Sb 5s. A shell may have gaps between its marks, so its centre is a mean and needn't be a level. Weight in a distant band can pull a mark far out, and the centre too.", "The shares of the highest filled and the lowest empty state are means over any states that are degenerate with them. Those within 0.3 eV can differ, since a flatter band nearby can outweigh that state.", "The rest of the states lies in shells that aren't named, such as most elements' outer s, or in no orbital, as between the atoms. Most metals' empty p shells aren't projected on, so their neighbours' counts and shares take in part of that weight.", "These states are calculated without spin–orbit coupling, which would split Sb 5p.", "The remaining notes are on the crystal's structure and ground state.", "r²SCAN+rVV10 puts Cu's and Ag's filled d levels too high, so such a compound's gap is typically 0.6 to 1.1 eV too narrow, and can close."], "caution": "Some of these results are doubtful; see the notes after them.", "structure": {"cell": {"a": 13.199, "c": 6.405}, "sites": [["Ag", "2a", 0, 0, 0], ["Sb", "2c", 0, 0.5, 0.25], ["C", "8g", 0.062, 0.218, 0.8234], ["C", "8g", 0.0911, 0.8544, 0.3517], ["C", "8g", 0.1, 0.2914, 0.6898], ["C", "8g", 0.1641, 0.2616, 0.5286], ["C", "8g", 0.1596, 0.8121, 0.4909], ["N", "8g", 0.0833, 0.1191, 0.8028], ["H", "8g", 0.0124, 0.2385, 0.952], ["H", "8g", 0.0109, 0.8376, 0.3629], ["H", "8g", 0.0789, 0.3699, 0.712], ["H", "8g", 0.1326, 0.7616, 0.6116], ["H", "8g", 0.1942, 0.317, 0.4198], ["F", "4f", 0, 0.5, 0.5452], ["F", "8g", 0.0212, 0.6421, 0.247]], "relaxed_in": "r²SCAN+rVV10", "starting_structure": "a measured one from the Crystallography Open Database"}, "values": {"filled_shells": {"Ag 4d": {"electrons_per_atom": 9.9, "centre_eV": -1.42, "lower_mark_eV": -3.2, "upper_mark_eV": -0.1}, "Sb 5s": {"electrons_per_atom": 0.6, "centre_eV": -10.14, "lower_mark_eV": -10.2, "upper_mark_eV": -10.0}, "Sb 5p": {"electrons_per_atom": 0.8, "centre_eV": -7.0, "lower_mark_eV": -7.3, "upper_mark_eV": -5.7}, "C 2p": {"electrons_per_atom": 2.9, "centre_eV": -5.37, "lower_mark_eV": -10.2, "upper_mark_eV": -1.8}, "N 2p": {"electrons_per_atom": 3.6, "centre_eV": -4.72, "lower_mark_eV": -10.1, "upper_mark_eV": -1.2}, "H 1s": {"electrons_per_atom": 0.7, "centre_eV": -6.42, "lower_mark_eV": -10.6, "upper_mark_eV": -3.5}, "F 2p": {"electrons_per_atom": 5.6, "centre_eV": -4.93, "lower_mark_eV": -7.3, "upper_mark_eV": -3.9}}, "shares_within_0.3_eV_of_the_valence_band_top_percent": {"Ag 4d": 56, "N 2p": 26, "C 2p": 7, "H 1s": 2, "the rest": 9}, "shares_within_0.3_eV_of_the_conduction_band_bottom_percent": {"C 2p": 41, "Sb 5s": 23, "F 2p": 15, "N 2p": 13, "H 1s": 1, "the rest": 7}, "shares_of_the_highest_filled_state_percent": {"Ag 4d": 55, "N 2p": 26, "C 2p": 6, "H 1s": 3, "the rest": 9}, "shares_of_the_lowest_empty_state_percent": {"C 2p": 34, "Sb 5s": 27, "F 2p": 17, "N 2p": 13, "H 1s": 2, "the rest": 7}}, "ground_state": {"method": "r²SCAN+rVV10", "program": "our DFT code", "energy_above_hull_meV_per_atom": 238, "magnetic_order": "none"}, "notes_on_the_results": {"notes": ["What a shell has below the lowest energy that is counted, as in the 2s bands of N, O and F, is left out, so its count can be short. That limit may run through a band here, so the marks and centres of C 2p, N 2p and H 1s may depend on it."]}, "run_times": {"this_property": ["Our DFT code, r²SCAN+rVV10 single point with density of states (52 atoms, 5×5×5 k-mesh, 10×10×10 k-mesh for the density of states): 3.3 min on 16 vCPUs (AMD EPYC)."]}}